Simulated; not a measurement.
{"formula": "Mg2InAlF8", "space_group": "C2/m", "property": "elastic stiffness", "method": {"name": "r²SCAN, from the stresses under strains of about 1% with the atoms relaxed, at 0 K", "program": "dft", "known_error": "In our tests of r²SCAN on semiconductors and insulators without moments, the bulk modulus was typically 6% from the measured one (167 crystals), and the shear modulus 4%, mostly too high (57)."}, "notes": ["The constants are the independent ones, in Voigt's notation, with x along a and y in the plane of a and b.", "The first three moduli are a polycrystal's, as Hill's means of Reuss's and Voigt's bounds, and they give the sound speeds and the Debye temperature. The hydrostatic bulk modulus is a single crystal's, in the limit of zero pressure. The minimum conductivity is Cahill's estimate of what vibrations alone would carry in the same solid fully disordered, at high temperature, and isn't the crystal's.", "An elastically stable crystal can still have unstable vibrations.", "The remaining notes are on the crystal's structure and ground state.", "The gap of a halide in r²SCAN is typically 25 to 35% too narrow, by our tests."], "caution": "Some of these results are doubtful; see the notes after them.", "values": {"bulk_modulus_GPa": 37.3, "shear_modulus_GPa": 27.1, "young_modulus_GPa": 65.4, "poisson_ratio": 0.21, "elastically_stable": true, "elastic_constants_GPa": {"C11": 42.7, "C12": 18.4, "C13": 5.2, "C22": 121, "C23": 39.1, "C33": 110, "C44": 29.9, "C55": 28.3, "C66": 19.9, "C15": 1.0, "C25": -23.1, "C35": -21.6, "C46": -1.0}, "density_g_per_cm3": 3.48, "hydrostatic_bulk_modulus_GPa": 30.3, "bulk_modulus_bounds_GPa": [30.3, 44.4], "shear_modulus_bounds_GPa": [24.5, 29.7], "universal_anisotropy_index": 1.5, "bulk_over_shear_modulus": 1.38, "young_moduli_along_x_y_z_GPa": [39.0, 89.5, 89.2], "linear_compressibilities_along_x_y_z_per_TPa": [20.4, 4.2, 8.4], "longitudinal_sound_speed_km_per_s": 4.59, "transverse_sound_speed_km_per_s": 2.79, "mean_sound_speed_km_per_s": 3.08, "debye_temperature_K": 384, "minimum_lattice_thermal_conductivity_W_per_m_K": 0.99}, "structure": {"cell": {"a": 7.945, "b": 6.017, "c": 7.184, "beta": 107.89}, "sites": [["Mg", "4i", 0.4496, 0, 0.7713], ["In", "2a", 0, 0, 0], ["Al", "2c", 0, 0, 0.5], ["F", "4i", 0.2336, 0, 0.5572], ["F", "4i", 0.3432, 0, 0.9851], ["F", "8j", 0.017, 0.2181, 0.6835]], "relaxed_in": "r²SCAN", "starting_structure": "a calculated one from the Alexandria database"}, "ground_state": {"method": "r²SCAN", "program": "dft", "energy_above_hull_meV_per_atom": 121, "magnetic_order": "none"}, "notes_on_the_results": {"notes": ["The crystal is so anisotropic that its polycrystal's bulk modulus, and what follows from that, is only a rough guide."]}, "run_times": {"this_property": ["r²SCAN relaxation in a fixed cell for the elastic constants, 9 runs (12 atoms, 128 k-points): from 7 s to 18 s (both of those: 5 steps) on 16 vCPUs, summing to 1.7 min."]}}